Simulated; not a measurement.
{"formula": "Ba2MoO4", "space_group": "Immm", "property": "orbital make-up of the electronic states", "method": {"name": "r²SCAN+U (U = 2.7 eV on Mo), with Löwdin's projections of the states", "program": "our DFT code", "known_error": "In our tests on eleven compounds of Cr to Ni, VASP's U, which acts on other orbitals than our DFT code's, gave the d states 1 to 9 points more of the valence edge, in one made the lowest empty state another band's, and moved the d states' centre up by up to 0.4 eV and the anion's p down by up to 0.6 in the five where those were compared, while another choice of orbitals often changes a share by 10 to 60% of itself."}, "notes": ["Our DFT code projects the states on free atoms' orbitals, made orthogonal by Löwdin's method, and our own script averages over energy, so counts and shares are approximate.", "A shell's centre is the mean energy of the middle 80% of its filled states, over all its element's atoms, and its marks are the means around their 10% and 90% points. Its count includes its share of the bonds, so a formally empty shell has one too.", "What a shell has below the lowest energy that is counted, as in the 2s bands of N, O and F, is left out, so its count can be short.", "Energies are from the Fermi level, and states are counted down to −12 eV, or −17 for Ba 5p. A shell may have gaps between its marks, so its centre is a mean and needn't be a level. Weight in a distant band can pull a mark far out, and the centre too.", "The U lowers the filled states of the shell that it acts on and raises the empty ones, so these figures depend on its size.", "Densities of states are of both spins, and are converged to about 5%, except beside narrow peaks and in dips. Those at the Fermi level are averaged over about 0.1 eV, so beside a steep edge they take in its tail.", "The rest of the states lies in shells that aren't named, such as most elements' outer s, or in no orbital, as between the atoms. Most metals' empty p shells aren't projected on, so their neighbours' counts and shares take in part of that weight.", "The empty d shell of Ba is projected on for the shares, and not for the counts.", "The d shell of Ba is wide enough to take in part of the neighbours' states, so its weight at the Fermi level can be too high.", "These states are calculated without spin–orbit coupling, which would split Ba 5p.", "The remaining notes are on the crystal's structure and ground state.", "r²SCAN+U can choose the wrong magnetic order, or give one to a crystal that really has none.", "With a U, an order of the d orbitals can distort a crystal far more than it really does."], "caution": "The crystal's structure or ground state is in some doubt; see the notes after the results.", "structure": {"cell": {"a": 3.971, "b": 4.116, "c": 13.548}, "sites": [["Ba", "4i", 0, 0, 0.3523], ["Mo", "2a", 0, 0, 0], ["O", "2b", 0, 0.5, 0.5], ["O", "2d", 0.5, 0, 0.5], ["O", "4i", 0, 0, 0.155]], "relaxed_in": "r²SCAN+U (U = 2.7 eV on Mo)", "starting_structure": "a calculated one, made by putting other elements into a structure from the Materials Project or the Crystallography Open Database and relaxing it with the learned potential PET-OMat"}, "values": {"filled_shells": {"Ba 5p": {"electrons_per_atom": 5.9, "centre_eV": -12.46, "lower_mark_eV": -12.8, "upper_mark_eV": -11.3}, "Mo 4d": {"electrons_per_atom": 3.8, "centre_eV": -4.01, "lower_mark_eV": -6.5, "upper_mark_eV": -0.5}, "O 2p": {"electrons_per_atom": 5.1, "centre_eV": -3.63, "lower_mark_eV": -5.9, "upper_mark_eV": -2.1}}, "states_at_the_fermi_level_per_eV_per_atom": 0.11, "mean_states_per_eV_per_atom_in_ranges_from_the_fermi_level": {"−1.5 to 0 eV": 0.19, "−0.3 to 0 eV": 0.13, "0 to 0.3 eV": 0.11, "0 to 1.5 eV": 0.095}, "shares_at_the_fermi_level_percent": {"Mo 4d": 59, "O 2p": 32, "Ba 5d": 5, "the rest": 3}, "states_at_the_fermi_level_per_eV_per_atom_of_its_element": {"Ba 5d": 0.019, "Mo 4d": 0.45, "O 2p": 0.061}}, "ground_state": {"method": "r²SCAN+U", "program": "our DFT code", "energy_above_hull_meV_per_atom": 14, "magnetic_order": "antiferromagnetic", "kind_of_order_is_decided_in_this_method": false}, "notes_on_the_results": {"notes": ["Within 1.5 eV of the Fermi level the density of states, per eV and atom and averaged over about 0.1 eV, is highest (0.53) at −0.55 eV. It stays above half of that from −0.78 to −0.38 eV. Within 1.5 eV of the Fermi level it is lowest (0.000) at +1.45 eV.", "The remaining notes are on the crystal's structure and ground state.", "The crystal's relaxation began in space group I4/mmm with 7 atoms in the primitive cell, and didn't keep that symmetry.", "The crystal lies 14 meV per atom above another structure of this formula, one from Alexandria in space group Immm too but with its atoms arranged differently.", "The magnetic order is undecided, since the states that were compared may fill their orbitals differently.", "Against the structure on which the magnetic orders were first compared, the lowest one's relaxation strains the crystal by up to 1.9%.", "The electrons with a U may settle in several states, and this is the lowest that a search found in this cell.", "The crystal comes out as a metal with its U, which suits insulators: a U favours moments, and an order of charges or orbitals that would open a gap can be missed."]}, "run_times": {"this_property": ["Our DFT code, r²SCAN+U single point with density of states, 2 runs (14 atoms, 405 k-points, 2,601-point k-mesh for the density of states, spin-polarised): 2.6 to 4.3 min each on 16 vCPUs (AMD EPYC).", "Of these, the runs added for the analysis of the shells (methods run: r²SCAN+U) used 42 vCPU-minutes.", "Of these, the runs added for the analysis of the Fermi level (methods run: r²SCAN+U) used 69 vCPU-minutes.", "A calculation may also rest on runs that weren't added for it."]}}